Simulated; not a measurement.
{"fragment": "Al(N(CH3)2)2(dmap)", "formula": "AlC9H24N3O", "abbreviations": {"dmap": "1-dimethylamino-2-propoxide, C5H12NO"}, "face": "Ni₂Al₃(10-11)", "about": "Part of a network of reactions for the thermal atomic layer deposition of Ni2Al3 on itself. The slab was cut from the crystal at rev-vdW-DF2's lattice (a = 4.023, c = 4.895 Å), and is 8.5 Å thick, with its lowest 56% of atoms held and Al outermost. In rev-vdW-DF2 it had the lowest surface energy of 27 endings of 9 low-index faces that aren't polar, each in its smallest cell, at chemical potentials midway between those of the film's equilibria with its two neighbouring solids. In rev-vdW-DF2's tests of this slab with Cl, CO and an adatom, a finer k-mesh than the energies' moved an energy of adsorption by up to 0.01 eV (0.9%), a wider cell (where the site was the same) by 0.01 eV (0.9%), and more held layers by 0.04 eV (2.9%), where the percentages are of those energies' mean size.", "method": "Plane-wave PAW DFT. rev-vdW-DF2 made the structures and vibrations, from starts that learned potentials proposed, and r²SCAN+rVV10, optB88-vdW and RPBE are single points on those structures. optB88-vdW is close kin to rev-vdW-DF2, so their agreement shows little, and RPBE has no dispersion, so it binds large fragments too weakly. A star marks what is adsorbed. Each fragment is alone in its cell on a clean face, where a film that grows is crowded and rough. Energies are electronic, with no zero-point energy unless they say so. The slab is Al96Ni48, with its lowest 80 atoms held, in a cell of 1.93 nm² by 27.5 Å, with a dipole correction. Its k-mesh is 2×2 shifted for structures and 3×3 for energies, which are extrapolated from a Gaussian smearing of 0.2 eV. Each energy had a search for lower electronic states. rev-vdW-DF2's also tested for a magnet, and the other methods have spin only where it found one. Free molecules and solids were relaxed in rev-vdW-DF2 too, in cells and meshes of their own, and each method has one cutoff for them and the slab. Atoms count as bonded within 1.22 times the sum of their covalent radii plus 0.1 Å, and hollows of different stacking aren't told apart. Wavenumbers are with the slab held still, so by the reduced mass the stretch of a bond to one of its atoms is too low, by up to about half where that atom is much the lighter.", "search": "The learned potential PET-MAD relaxed 112 starts, which were made by docking it at random sites. It then tried 96 changes to the lowest. Another learned potential relaxed 144 more starts. DFT relaxed 5 of the proposed structures. Its state came from none of those searches' starts, but from a second search or a saddle's descent.", "known_errors": ["Against 9 binding energies of H, O and small molecules on Ru, Rh and Ir, derived from measurements, the mean absolute error was 0.33 eV (29% of the mean size) in rev-vdW-DF2, 0.49 (43%) in r²SCAN+rVV10, 0.33 (29%) in optB88-vdW and 0.29 (25%) in RPBE. In rev-vdW-DF2, all of them were too strong. RPBE's error is mostly that of NH₃ and two alkanes, which it binds too weakly or not at all. In rev-vdW-DF2, 7 differences between them of over 0.2 eV (0.61 on average) were 25% off, and 100% had the right sign. So rev-vdW-DF2 missed our pass mark (0.2 eV and 25%, with differences under 50% off and 85% right in sign). Trends between faces are barely tested. No measured case had a halogen, a precursor or a large ligand, or was on Mo or a compound.", "In all 26 whole reactions that were checked against tabulated enthalpies (of metal halides, carbonyls and RuO₄), all four methods put the way from the gaseous precursor to the film too far uphill, by a mean 1.6 to 1.9 eV a molecule (47% to 57% of the mean size). Their spread doesn't show this error, and how it's shared among the steps is unknown.", "A random 75 early fragments were searched again, about three times as hard and from another seed. In rev-vdW-DF2 that found a state over 0.1 eV lower (3% of a mean formation energy) in 6 of them, by at most 0.8 eV. The larger ones among them had had about 50 to 65 starts on PET-MAD, where later ones have 112."], "first_starts_that_became_something_else_on_PET-MAD": {"Al(N(CH3)2)(dmap)* + N(CH3)2*": 8}, "adsorption_energy_eV": {"reaction": "Al(N(CH3)2)2(dmap)(g) → Al(N(CH3)2)2(dmap)*", "rev-vdW-DF2": -3.05, "r²SCAN+rVV10": -3.19, "optB88-vdW": -3.18, "RPBE": -1.09, "range": "2.10 eV, 80% of their mean size (0.14 eV without RPBE)", "signs": "agree"}, "formation_energy_eV": {"reaction": "Al(solid) + 9 CH4(g) + H2O(g) + 3 NH3(g) → Al(N(CH3)2)2(dmap)* + 11.5 H2(g)", "rev-vdW-DF2": 3.27, "r²SCAN+rVV10": 4.09, "optB88-vdW": 2.71, "RPBE": 7.83, "range": "5.12 eV, 114% of their mean size (1.38 eV without RPBE)", "signs": "agree"}, "desorption": {"about": "Whole, by detailed balance with an ideal gas, assuming that every collision sticks with no barrier, on 15 sites a nm². It may react sooner. The adsorbate's atoms vibrate harmonically on a rigid slab, with imaginary modes and those under 50 cm⁻¹ raised to that, which understates the entropy of what is loosely bound.", "°C": [200, 300, 400], "rev-vdW-DF2_zero_point_change_on_adsorbing_eV": 0.05, "free_energy_of_adsorption_at_10_Pa_eV": {"rev-vdW-DF2": [-1.39, -1.05, -0.72], "r²SCAN+rVV10": [-1.53, -1.19, -0.86], "optB88-vdW": [-1.52, -1.18, -0.85], "RPBE": [0.57, 0.91, 1.24]}, "log10_rate_constant_per_s": {"rev-vdW-DF2": [-11.0, -5.5, -1.7], "r²SCAN+rVV10": [-12.5, -6.8, -2.8], "optB88-vdW": [-12.4, -6.7, -2.7], "RPBE": [9.9, 11.7, 12.9], "range": [22.4, 18.5, 15.7], "range_without_RPBE": [1.5, 1.3, 1.1]}}, "in_rev-vdW-DF2": {"bonded": "Al to 3 Al; O to 1 Al; N to 1 Al (×2)", "bonds_to_the_slab_Å": {"Al1–Al(s)": [2.51, 3.11, 3.15], "O8–Al(s)": [1.92], "N12–Al(s)": [2.25], "N25–Al(s)": [2.04]}, "own_bonds_Å": {"C2–C6": 1.52, "Al1–O8": 1.92, "C6–O8": 1.45, "C6–C9": 1.52, "C9–N12": 1.5, "N12–C13": 1.49, "N12–C17": 1.49, "Al1–N25": 2.0, "C21–N25": 1.48, "N25–C26": 1.49, "Al1–N34": 1.83, "C30–N34": 1.45, "N34–C35": 1.45}, "bader_charge_e": "not given, as its basins were doubtful", "work_function_eV": {"clean": 3.88, "with_it": 3.13}, "largest_move_of_a_slab_atom_Å": 0.36, "wavenumbers_cm-1": "57 65 75 80 85 92 110 118 141 156 171 184 191 199 207 212 220 222 236 249 256 267 284 289 299 316 326 331 352 360 390 407 447 473 480 489 514 565 608 801 830 876 894 913 965 976 999 1012 1038 1054 1071 1072 1076 1080 1086 1123 1126 1136 1154 1155 1169 1194 1213 1246 1279 1309 1350 1361 1373 1379 1386 1392 1403 1405 1411 1412 1417 1418 1423 1425 1426 1429 1432 1435 1442 1444 1446 1447 1453 1469 2811 2818 2828 2843 2886 2890 2894 2901 2906 2932 2936 2944 2951 2961 2966 2967 2972 2979 2979 2998 3004 3006 3026 3039", "poses_and_their_eV_above_it_on_the_structures_mesh": [["Al to 3 Al; O to 1 Al; N to 1 Al (×2)", 0.0], ["Al to 3 Al; O to 1 Al; N to 1 Al (×2)", 0.13], ["Al to 2 Al; O to 1 Al; N to 1 Al (×2)", 0.37], ["Al to 4 Al; O to 1 Al; N to 1 Al (×2)", 0.61], ["Al to 4 Al; O to 1 Al; N to 1 Al (×2)", 0.75]], "structure_Å": "Al1 0.00 0.00 2.31; C2 3.56 0.44 3.72; H3 3.17 -0.56 3.97; H4 4.32 0.32 2.94; H5 4.03 0.86 4.62; C6 2.42 1.33 3.23; H7 1.65 1.41 4.02; O8 1.75 0.74 2.09; C9 2.96 2.73 2.97; H10 3.37 3.08 3.94; H11 3.81 2.70 2.26; N12 2.01 3.77 2.47; C13 0.71 3.69 3.19; H14 0.08 4.53 2.86; H15 0.86 3.76 4.28; H16 0.20 2.75 2.95; C17 2.62 5.08 2.82; H18 3.60 5.18 2.33; H19 1.97 5.90 2.47; H20 2.75 5.16 3.91; C21 1.25 -2.60 2.96; H22 1.21 -2.35 4.03; H23 1.25 -3.70 2.85; H24 2.19 -2.22 2.53; N25 0.09 -2.00 2.25; C26 -1.15 -2.51 2.90; H27 -1.13 -2.32 3.99; H28 -2.03 -2.00 2.49; H29 -1.25 -3.59 2.74; C30 -0.12 0.07 5.25; H31 -0.85 -0.59 5.77; H32 0.82 -0.49 5.16; H33 0.07 0.93 5.93; N34 -0.61 0.51 3.96; C35 -1.84 1.27 4.09; H36 -2.21 1.58 3.10; H37 -1.70 2.18 4.71; H38 -2.65 0.68 4.58; Al(s) 0.07 -2.32 0.24; Al(s) 2.21 0.85 0.23; Al(s) -0.87 0.63 0.04; Al(s) 1.66 3.78 0.25"}, "run_times": ["a search for a fragment's poses with the learned potential PET-MAD (182 atoms): 1,606 s on 16 vCPUs (AMD EPYC).", "relaxations with a learned potential, and not DFT (182 atoms): 40 s on one shared H100.", "rev-vdW-DF2 relaxation of a slab, 6 runs (144 to 182 atoms): 128 to 1,327 s each on 16 vCPUs (AMD EPYC, Intel Xeon).", "rev-vdW-DF2 single point on a slab, with a search for lower electronic states, 2 runs (144 atoms): 99 to 707 s each on 16 vCPUs (AMD EPYC, Intel Xeon).", "r²SCAN+rVV10 single point on a slab, with a search for lower electronic states, 2 runs (144 to 182 atoms): 380 to 561 s each on 16 vCPUs (Intel Xeon).", "optB88-vdW single point on a slab, with a search for lower electronic states, 2 runs (144 to 182 atoms): 102 to 156 s each on 16 vCPUs (AMD EPYC).", "RPBE single point on a slab, with a search for lower electronic states, 2 runs (144 to 182 atoms): 76 to 218 s each on 16 vCPUs (AMD EPYC, Intel Xeon).", "a run of the DFT code that needed more memory (182 atoms): 294 s on 16 vCPUs (AMD EPYC).", "rev-vdW-DF2 single point on a slab, with a search for lower electronic states (182 atoms): 967 s on 32 vCPUs (Intel Xeon).", "rev-vdW-DF2 force constants of an adsorbate by finite differences in the DFT code, 7 runs (182 atoms): 1,171 to 2,294 s each on 16 vCPUs (AMD EPYC, Intel Xeon)."]}